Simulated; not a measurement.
{"material": "amorphous SiO₂/largely crystalline HfO₂ with an oxide layer of 75% Sc and 25% Sm", "family": "dipole layers between amorphous silica and largely crystalline hafnia", "design": {"dopant": "Sm", "codopant": "Sc", "share": 75}, "added_cations_1e14_per_cm2": {"Sc": 5.44, "Sm": 1.81}, "method": "Learned potentials made this structure. NEP89 quenched the two films, and PET-MAD relaxed them, and then, with every mass set to 25 u, melted the middle of the stack at 5000 K, held it at 3200 K for 4.5 ps, cooled it to 1400 K in 9 ps and then to 100 K, and relaxed it. r²SCAN in our DFT code at 500 eV (PAW, Γ point, dipole correction) then relaxed it for up to 12 steps, towards 0.12 eV/Å. Atoms tagged 0 stayed where the potentials put them, and those tagged 2 moved as one body. The undoped stacks' and crystalline oxides' values were calculated beforehand in our DFT code, with the same PAW files. A threshold shift is the vacuum step of a blank, which is the same stack with a layer of HfO₂, less this stack's. The learned potential is poor for open 4f shells, so it melted Y in place of Sm, and only the DFT relaxation tells the two apart. There Sm is trivalent, with its 4f electrons held in the core, so their levels are left out of the gap.", "check_against_measurements": "This method missed its check: for six elements, differences between mean shifts were 0.32 V off, where 0.25 was allowed and predicting no change gives 0.44. That supports a large change's direction, and not its size. The other quantities are unchecked. Measured with Sc alone, in other stacks: −0.05 V for a whole film of its oxide, with fixed charge taken out (Adachi et al., ECS Transactions 11(4), 157, 2007). No measured shift was compared for Sm.", "limits": "There is no silicon channel, gate metal or fixed charge, and the layer was put at the interface by hand. The potentials have no explicit long-range electrostatics. PET-MAD's energies favour large dipoles more than r²SCAN's do, so it probably exaggerates differences between layers. The slab's free faces can set its gap. The melt's height is fixed by an assumed volume for each oxide, which the added thickness mostly repeats.", "note": "This is one small glass. Its step scatters from glass to glass by 0.6 to 1.2 V, depending on the layer, so only the mean of many is a prediction. A state's shares are as our DFT code divides it among the atoms, and another division would give other shares.", "caution": "Some of these results are doubtful; see the notes after them.", "zero_of_the_shifts": "The blank only adds HfO₂ to HfO₂, which should shift nothing, yet its vacuum step lies 0.26 ± 0.05 V from that of the stack with no layer, for an unknown cause. So the zero of these shifts is unsure by about that much, and those from the blank were mostly more negative than the measured ones. This layer's mean shift is negative from the blank and positive from the stack with no layer, so the calculation doesn't show which way it moves a threshold.", "threshold_shift_of_all_cells_V": {"mean": -0.193, "standard_error": 0.064, "cells": 128, "mean_from_the_stack_with_no_layer": 0.072}, "r2SCAN": {"vacuum_step_hafnia_less_silica_eV": -1.203, "slab_gap_eV": 4.101, "highest_filled_state_shares": {"O": 0.95, "Si": 0.0, "Hf": 0.04, "Sc": 0.0, "Sm": 0.0}, "lowest_empty_state_shares": {"O": 0.38, "Si": 0.01, "Hf": 0.37, "Sc": 0.24, "Sm": 0.01}, "threshold_shift_V": -0.22, "largest_force_left_eV_per_angstrom": 0.079, "dopants": {"Sc": {"effective_coordination_number": 4.78, "oxygen_bond_angstrom": 2.057, "share_of_its_oxygens_on_Si": 0.62, "share_of_its_oxygens_on_Hf": 0.46}, "Sm": {"effective_coordination_number": 6.25, "oxygen_bond_angstrom": 2.354, "share_of_its_oxygens_on_Si": 0.17, "share_of_its_oxygens_on_Hf": 0.92}}, "Si_O_Si_bridges": 39, "oxygens_on_one_Si": 18, "O_O_bonds": 0}, "structure_from_the_learned_potentials": {"cell_angstrom": [10.5, 10.5, 29.0], "elements": "O O Si O O O O O O Si Si O Si Si Si O O O Si O O O Si O O O Si Si O O Si O O O Si O Si O O Si O O O O O Si O Si O Si Si O O Si Si Si O O O O O Si O O O O Si Si O O O O Hf Hf O Hf O O Hf O Hf O O Hf Hf O Hf O Hf O O O O O O Hf O O O O O Hf O Hf O O Hf Hf O O Hf O O O O O O O O O Hf O O O O Hf O O Hf Hf Hf O O Hf O Hf Hf O O O O O Hf O O Sc Sm O O Sm O O O Sc O O Sc Sc O Sc O O O Sc", "tags": "10000100011111010100010000011110100100011101110110011100100100010010101011121212111122212122221111112211112121212221212212112212111122222222112211111111111111111111", "positions_angstrom": [[5.203, 4.382, 10.173], [2.27, 1.735, 8.424], [4.449, 5.534, 6.226], [8.019, 7.15, 5.233], [8.524, 3.012, 6.458], [10.456, 6.869, 10.644], [5.318, 6.712, 5.485], [0.569, 9.319, 8.674], [6.514, 10.289, 7.724], [3.012, 0.796, 9.51], [3.222, 6.523, 11.994], [5.807, 8.609, 9.771], [8.865, 6.757, 14.903], [3.631, 1.547, 11.623], [6.81, 8.898, 8.541], [6.654, 8.338, 20.094], [5.598, 1.404, 5.861], [8.328, 9.042, 9.168], [6.651, 0.181, 6.126], [6.735, 7.722, 7.431], [9.37, 0.597, 7.877], [10.257, 0.475, 13.097], [8.494, 4.187, 7.57], [1.124, 5.967, 8.349], [9.398, 8.479, 6.924], [2.342, 7.92, 7.202], [1.857, 1.486, 6.836], [9.848, 3.706, 10.239], [4.428, 1.28, 10.176], [2.094, 6.609, 13.102], [9.292, 1.469, 12.262], [7.057, 4.287, 8.271], [3.503, 3.133, 11.817], [2.818, 5.676, 6.132], [5.484, 4.293, 8.616], [6.922, 6.827, 11.414], [4.62, 2.615, 6.358], [8.17, 0.663, 5.689], [8.886, 5.684, 7.154], [5.85, 7.978, 11.257], [4.25, 0.845, 12.893], [6.057, 3.471, 12.506], [1.88, 10.378, 6.604], [4.264, 7.865, 11.826], [7.644, 7.696, 15.336], [1.102, 5.945, 9.975], [4.791, 5.529, 7.821], [1.394, 2.927, 16.25], [6.206, 9.205, 12.347], [1.972, 9.331, 7.837], [1.638, 6.504, 6.882], [9.867, 2.25, 10.986], [9.913, 6.358, 16.091], [4.816, 4.082, 11.718], [9.27, 1.555, 6.554], [6.573, 7.714, 5.811], [2.591, 6.328, 10.516], [0.367, 1.914, 6.277], [4.869, 4.063, 5.626], [7.969, 0.65, 11.774], [4.868, 2.918, 7.96], [9.285, 6.987, 6.272], [3.149, 9.836, 8.829], [8.792, 4.574, 11.18], [9.59, 3.572, 8.598], [6.321, 9.27, 5.339], [7.698, 9.815, 12.664], [9.541, 9.507, 8.18], [2.249, 0.851, 10.989], [3.066, 2.214, 6.039], [0.8, 4.391, 10.382], [0.346, 6.641, 5.881], [4.864, 4.32, 19.604], [8.39, 4.305, 19.684], [6.844, 0.396, 19.873], [3.158, 0.734, 22.229], [5.034, 0.396, 18.003], [8.408, 9.826, 21.751], [4.973, 9.53, 19.609], [6.657, 7.421, 23.764], [10.215, 1.941, 18.477], [10.075, 5.738, 20.079], [4.377, 9.458, 15.283], [6.658, 1.792, 18.374], [10.158, 5.982, 22.241], [3.154, 4.608, 23.714], [8.411, 3.317, 23.337], [2.245, 9.314, 13.626], [4.909, 8.569, 23.335], [2.424, 7.321, 15.821], [1.409, 7.098, 21.948], [4.907, 1.853, 21.944], [4.908, 7.1, 21.946], [3.156, 9.858, 23.697], [8.276, 5.609, 13.869], [8.467, 9.408, 19.705], [2.648, 1.893, 16.352], [1.134, 3.419, 17.819], [10.34, 8.507, 19.44], [9.761, 0.521, 19.903], [10.156, 7.42, 23.763], [3.158, 5.981, 22.241], [1.419, 0.853, 18.533], [1.405, 4.602, 19.595], [5.295, 8.294, 17.862], [5.036, 2.922, 17.991], [6.657, 5.984, 22.238], [3.358, 1.679, 18.28], [10.162, 2.168, 23.757], [7.942, 0.583, 16.775], [8.408, 8.572, 23.336], [8.402, 2.827, 18.146], [8.413, 4.576, 21.758], [1.412, 1.852, 21.939], [1.404, 9.824, 21.75], [6.628, 3.149, 19.91], [6.66, 9.864, 23.707], [3.274, 8.425, 19.825], [4.913, 9.825, 21.751], [10.163, 4.61, 23.715], [1.594, 9.61, 19.558], [3.158, 2.164, 23.764], [6.647, 5.644, 20.182], [10.482, 2.006, 16.187], [4.904, 4.574, 21.758], [4.907, 3.317, 23.339], [0.186, 9.721, 15.301], [6.658, 4.611, 23.709], [2.35, 9.27, 15.711], [6.669, 6.912, 18.601], [9.313, 0.705, 15.176], [5.051, 5.695, 18.137], [8.407, 7.101, 21.946], [10.16, 0.733, 22.231], [6.658, 2.171, 23.76], [1.408, 8.568, 23.335], [6.658, 0.735, 22.232], [3.16, 7.418, 23.767], [10.157, 9.862, 23.706], [8.409, 1.852, 21.944], [3.172, 5.67, 20.083], [3.078, 3.212, 19.581], [1.411, 3.317, 23.337], [1.408, 4.573, 21.756], [3.364, 0.459, 20.05], [4.205, 9.502, 13.309], [6.539, 9.33, 16.213], [2.176, 9.094, 17.675], [1.46, 4.139, 15.229], [3.248, 7.039, 18.077], [8.846, 8.75, 12.288], [4.352, 5.457, 12.402], [1.307, 6.055, 18.188], [1.226, 6.066, 14.852], [10.241, 3.251, 19.934], [8.124, 8.344, 17.994], [8.906, 6.717, 11.856], [7.834, 3.981, 12.902], [7.689, 10.236, 14.244], [9.942, 6.832, 18.181], [8.25, 5.662, 18.192], [8.847, 2.369, 13.586], [10.091, 7.21, 13.814], [0.324, 9.044, 13.272]]}, "structure_after_r2SCAN": {"cell_angstrom": [10.5, 10.5, 29.0], "elements": "O O Si O O O O O O Si Si O Si Si Si O O O Si O O O Si O O O Si Si O O Si O O O Si O Si O O Si O O O O O Si O Si O Si Si O O Si Si Si O O O O O Si O O O O Si Si O O O O Hf Hf O Hf O O Hf O Hf O O Hf Hf O Hf O Hf O O O O O O Hf O O O O O Hf O Hf O O Hf Hf O O Hf O O O O O O O O O Hf O O O O Hf O O Hf Hf Hf O O Hf O Hf Hf O O O O O Hf O O Sc Sm O O Sm O O O Sc O O Sc Sc O Sc O O O Sc", "tags": "10000100011111010100010000011110100100011101110110011100100100010010101011121212111122212122221111112211112121212221212212112212111122222222112211111111111111111111", "positions_angstrom": [[5.229, 4.434, 10.178], [2.27, 1.735, 8.424], [4.449, 5.534, 6.226], [8.019, 7.15, 5.233], [8.524, 3.012, 6.458], [10.589, 6.823, 10.674], [5.318, 6.712, 5.485], [0.569, 9.319, 8.674], [6.514, 10.289, 7.724], [3.061, 0.807, 9.49], [3.298, 6.606, 11.885], [5.822, 8.568, 9.751], [9.116, 6.545, 14.854], [3.796, 1.574, 11.554], [6.81, 8.898, 8.541], [7.263, 8.198, 19.841], [5.598, 1.404, 5.861], [8.328, 9.04, 9.163], [6.651, 0.181, 6.126], [6.735, 7.722, 7.431], [9.37, 0.597, 7.877], [10.553, 0.266, 12.88], [8.494, 4.187, 7.57], [1.124, 5.967, 8.349], [9.398, 8.479, 6.924], [2.342, 7.92, 7.202], [1.857, 1.486, 6.836], [9.987, 3.645, 10.198], [4.506, 1.308, 10.067], [2.067, 6.86, 12.864], [9.6, 1.325, 12.118], [7.057, 4.287, 8.271], [3.604, 3.143, 11.794], [2.818, 5.676, 6.132], [5.484, 4.293, 8.616], [7.013, 6.729, 11.362], [4.62, 2.615, 6.358], [8.17, 0.663, 5.689], [8.886, 5.684, 7.154], [5.993, 7.919, 11.214], [4.562, 0.909, 12.758], [6.147, 3.592, 12.517], [1.88, 10.378, 6.604], [4.416, 7.856, 11.771], [7.9, 7.422, 15.395], [1.206, 5.916, 9.958], [4.791, 5.529, 7.821], [1.9, 2.789, 15.985], [6.439, 9.151, 12.254], [1.972, 9.331, 7.837], [1.638, 6.504, 6.882], [10.12, 2.159, 10.854], [10.305, 6.16, 15.91], [4.875, 4.144, 11.735], [9.27, 1.555, 6.554], [6.573, 7.714, 5.811], [2.724, 6.332, 10.398], [0.367, 1.914, 6.277], [4.869, 4.063, 5.626], [8.23, 0.568, 11.636], [4.868, 2.918, 7.96], [9.285, 6.987, 6.272], [3.149, 9.836, 8.829], [8.929, 4.445, 11.18], [9.59, 3.572, 8.598], [6.321, 9.27, 5.339], [7.969, 9.719, 12.506], [9.541, 9.507, 8.18], [2.388, 0.861, 11.003], [3.066, 2.214, 6.039], [0.931, 4.355, 10.338], [0.346, 6.641, 5.881], [5.476, 4.184, 19.346], [8.992, 4.154, 19.456], [7.444, 0.258, 19.65], [3.779, 0.589, 21.987], [5.642, 0.236, 17.733], [9.029, 9.681, 21.508], [5.564, 9.38, 19.39], [7.278, 7.276, 23.521], [10.818, 1.802, 18.26], [10.673, 5.595, 19.851], [4.634, 9.365, 15.097], [7.268, 1.65, 18.157], [10.779, 5.837, 21.998], [3.775, 4.463, 23.472], [9.032, 3.172, 23.094], [2.513, 9.376, 13.424], [5.53, 8.424, 23.092], [2.708, 7.18, 15.53], [2.03, 6.953, 21.706], [5.528, 1.708, 21.701], [5.53, 6.955, 21.703], [3.777, 9.713, 23.455], [8.492, 5.38, 13.854], [9.078, 9.256, 19.488], [3.209, 1.824, 16.085], [1.653, 3.291, 17.545], [10.965, 8.357, 19.288], [10.402, 0.368, 19.673], [10.778, 7.275, 23.521], [3.779, 5.836, 21.998], [2.037, 0.738, 18.286], [1.999, 4.449, 19.342], [5.856, 8.143, 17.685], [5.653, 2.769, 17.749], [7.278, 5.839, 21.995], [3.962, 1.543, 17.992], [10.783, 2.022, 23.514], [8.426, 0.488, 16.584], [9.029, 8.427, 23.093], [9.013, 2.675, 17.942], [9.034, 4.431, 21.515], [2.033, 1.707, 21.696], [2.025, 9.678, 21.508], [7.227, 3.014, 19.688], [7.281, 9.719, 23.464], [3.85, 8.302, 19.581], [5.534, 9.68, 21.509], [10.784, 4.465, 23.472], [2.185, 9.495, 19.337], [3.779, 2.019, 23.521], [7.256, 5.519, 19.93], [11.038, 1.793, 15.934], [5.525, 4.429, 21.515], [5.528, 3.172, 23.096], [0.496, 9.48, 15.097], [7.28, 4.466, 23.466], [2.595, 9.122, 15.492], [7.293, 6.769, 18.326], [9.744, 0.553, 14.978], [5.7, 5.519, 17.867], [9.028, 6.956, 21.704], [10.781, 0.588, 21.988], [7.279, 2.025, 23.517], [2.029, 8.422, 23.092], [7.279, 0.59, 21.989], [3.782, 7.273, 23.524], [10.778, 9.717, 23.463], [9.03, 1.707, 21.701], [3.782, 5.52, 19.82], [3.666, 3.083, 19.264], [2.032, 3.171, 23.094], [2.029, 4.427, 21.513], [3.986, 0.34, 19.793], [4.443, 9.561, 13.153], [6.818, 9.317, 15.991], [2.676, 8.956, 17.447], [1.878, 3.997, 14.944], [3.826, 6.875, 17.767], [9.053, 8.617, 12.098], [4.29, 5.473, 12.438], [1.846, 5.869, 17.928], [1.463, 5.919, 14.663], [10.861, 3.101, 19.718], [8.823, 8.152, 17.826], [9.007, 6.577, 11.83], [7.999, 3.783, 12.888], [8.049, 10.104, 14.084], [10.515, 6.702, 18.02], [8.852, 5.483, 17.967], [9.172, 2.207, 13.461], [10.198, 7.07, 13.677], [0.647, 8.768, 12.996]]}, "notes_on_the_results": {"known_limit": "Where our DFT code holds a lanthanide's 4f shell in the core, it uses pslibrary's PAW files with an added f projector. That projector was set by agreement with VASP, so a repeat in VASP isn't wholly independent. "}, "run_times": ["melt and quench of 2 cells with the learned potential PET-MAD, 64 runs (164 atoms): 2,531 to 5,647 s each on 4 vCPUs (AMD EPYC, Intel Xeon).", "r²SCAN relaxation in our DFT code, 128 runs (164 atoms): 131 to 772 s each on 16 vCPUs (AMD EPYC, Intel Xeon).", "HSE06 single point in our DFT code, 4 runs (164 atoms): 539 to 1,003 s each on 16 vCPUs (AMD EPYC, Intel Xeon)."]}